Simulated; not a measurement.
{"formula": "Sr2Nb2O7", "space_group": "Cmc2_1", "property": "large polarons", "method": {"name": "r²SCAN, by Fröhlich's model and Feynman's solution of it, from the band masses, the Born charges and the vibrations at Γ", "program": "dft", "known_error": "In our tests on six simple semiconductors and halides, the electrons' coupling lay within 20% of the value that follows from measurements in five (listed by Devreese, arXiv:cond-mat/0004497) and was half of it in CuCl (whose measured phonon we took from memory), and holes, edges of d or f bands and compounds of Pb, Bi or Po weren't tested."}, "notes": ["Masses are in electron masses, at the polar phonons' energy from each band edge, and α is the Fröhlich coupling. The model leaves out short-range forces, which can trap a carrier whatever its α.", "Here k is in the reciprocal vectors of the cell that is given.", "The remaining notes are on the crystal's structure and ground state.", "In a wide-gap oxide of Ti, V, Nb, Ta, Mo or W, the gap in r²SCAN is typically 0 to 15% below the measured edge of absorption, by our tests."], "values": {"electron_frohlich_coupling": 3.85, "electron_polaron_binding_meV": 258, "electron_polaron_mass_m_e": 4.0, "hole_frohlich_coupling": null, "hole_polaron_binding_meV": null, "hole_polaron_mass_m_e": null, "mean_longitudinal_polar_phonon_meV": 65}, "structure": {"cell": {"a": 3.961, "b": 26.88, "c": 5.736}, "sites": [["Sr", "4a", 0, 0.0515, 0], ["Sr", "4a", 0, 0.2078, 0.4339], ["Nb", "4a", 0, 0.3383, 0.4677], ["Nb", "4a", 0, 0.4419, 0.9989], ["O", "4a", 0, 0.0486, 0.5265], ["O", "4a", 0, 0.1508, 0.0029], ["O", "4a", 0, 0.2855, 0.6798], ["O", "4a", 0, 0.3001, 0.2056], ["O", "4a", 0, 0.3895, 0.7947], ["O", "4a", 0, 0.4073, 0.3027], ["O", "4a", 0, 0.4924, 0.752]], "relaxed_in": "r²SCAN", "starting_structure": "a measured one from the Crystallography Open Database"}, "ground_state": {"method": "r²SCAN", "program": "dft", "energy_above_hull_meV_per_atom": 0, "magnetic_order": "none"}, "notes_on_the_results": {"notes": ["ε∞ is 4.36 and ε₀ is 48.9, and 1/ε∞ − 1/ε₀, as a mean over directions, is 0.208. The longitudinal polar modes that screen most lie between 27 and 105 meV. One mean stands for them only roughly.", "Electrons, at Γ: the conductivity mass is 1.4, and α uses ⟨√m⟩² = 1.4. Summed over the polar modes, α is 3.85, and with a mean phonon of 63 meV the length √(ħ/2mω) is 6.5 Å. The polaron is bound by 258 meV, and its mass is 4.0. With the band's anisotropy, the coupling adds to the polaron's mass, to first order, as α = 4.59 would in a round band. By direction and band, the masses run from about 0.61 to 4.4 or more, so one mass stands for them only roughly. The band is no ellipsoid, and by a rough estimate its warping could change the polaron's mass by a tenth to a fifth.", "Holes, at the zone-boundary point k = (0.5, 0.5, 0): by our interpolation, one of their bands is flat, or curves the other way, in some direction, so no mass is given, and the model isn't applied.", "Each band within 0.12 eV of an edge is calculated out to 0.4 Å⁻¹ from it, and interpolated smoothly between the calculated directions. The conductivity mass is from the carriers' mean squared speed in those bands, by Boltzmann's weights. Their kT is set to two fifths of the phonons' energy, so that a parabolic band's current would be carried at that energy.", "For the coupling and the range of masses, a band is taken as a parabola in each direction, which understates α and the polaron's mass where it flattens further out. Where it doesn't reach the phonons' energy, the parabola is fitted where it comes nearest to that, and is rough. In the coupling, a split-off band counts by its Boltzmann factor at 300 K, or is left out if it's over 0.04 eV away and flat in some direction. A polaron's mass is the conductivity mass times the factor that Feynman's whole solution gives for the ellipsoid that best fits its band."]}, "run_times": {"this_property": ["r²SCAN DFPT Γ-point phonons, permittivity and Born charges with their ground state (22 atoms, 40 k-points, 120-point k-mesh for the field's response in a reduced basis): 9.2 min on 16 vCPUs (AMD EPYC).", "r²SCAN single point with band energies, 2 runs (22 atoms, 40 k-points): 13 s (bands at 56 k-points) and 29 s (bands at 91 k-points) on 16 vCPUs.", "r²SCAN single point with band energies (22 atoms, 40 k-points, bands at 5 k-points): 13 s on 4 vCPUs (AMD EPYC).", "Together these used 2.7 vCPU-hours."]}}